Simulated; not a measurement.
{"step": "Ti(CH3)Cl3* → TiCl3* + CH3*", "face": "TiN(100)", "about": "Part of a network of reactions for the thermal atomic layer deposition of TiN on itself. The slab was cut from the crystal at rev-vdW-DF2's lattice (a = 4.230 Å), and is 6.4 Å thick, with its lowest 50% of atoms held and N and Ti outermost. In rev-vdW-DF2 it had the lowest surface energy of 6 endings with the film's own formula, of 6 low-index faces that aren't polar, each in its smallest cell. In rev-vdW-DF2's tests of this slab with Cl, CO and an adatom, a finer k-mesh than the energies' moved an energy of adsorption by up to 0.03 eV (1.4%), a wider cell (where the site was the same) by 0.010 eV (0.5%), and more held layers by 0.12 eV (6.2%), where the percentages are of those energies' mean size. Its low work function can bring the program's warning of density in the vacuum, but 7.5 Å more vacuum moved the energies of NH₃, NH₂ and Br by under 0.001 eV (0.1% of their binding). Vibrations are taken on a rigid slab, so by the reduced mass the stretch of a bond to one of its N, other than H's, can be a quarter or more too low.", "method": "Plane-wave PAW DFT in our DFT code. rev-vdW-DF2 made the structures and vibrations, from starts that learned potentials proposed, and r²SCAN+rVV10, optB88-vdW and RPBE are single points on those structures. optB88-vdW is close kin to rev-vdW-DF2, so their agreement shows little, and RPBE has no dispersion, so it binds large fragments too weakly. A star marks what is adsorbed. Each fragment is alone in its cell on a clean face, where a film that grows is crowded and rough. Energies are electronic, with no zero-point energy unless they say so. The slab is Ti48N48, with its lowest 48 atoms held, in a cell of 1.07 nm² by 22.5 Å, with a dipole correction. Its k-mesh is 2×2 shifted for structures and 3×3 for energies, which are extrapolated from a Gaussian smearing of 0.2 eV. Each energy had a search for lower electronic states. rev-vdW-DF2's also tested for a magnet, and the other methods have spin only where it found one. Wavenumbers are with the slab held still, so by the reduced mass the stretch of a bond to one of its atoms is too low, by up to about half where that atom is much the lighter. Reactants and products are each at their lowest found, and apart, from runs that aren't among those timed here. For a metal complex that any cycle doses, a whole silane, H2, O2, O3 and N2O, that is only among the forms in which it lands from the gas. Free molecules and solids were relaxed in rev-vdW-DF2 too, in cells and meshes of their own, and each method has one cutoff for them and the slab. Atoms count as bonded within 1.22 times the sum of their covalent radii plus 0.1 Å, and hollows of different stacking aren't told apart.", "search": "The learned potential PET-MAD began 18 scans and 40 guesses with the bonds half made, and refined the lowest, which it also tried at 24 other places. Another learned potential climbed from 32 copies of the lowest tops. DFT tried 1 of the lowest paths, and a lower one may exist. Moves between sites and conformers are taken to be faster than the step. One calculator jumped between all these structures, which is the likely cause of any warning on its trajectory's energy.", "known_errors": ["Against 15 barriers of small molecules on Ru, Rh, Ir and NiAl, derived from measurements (three are those of functionals that match molecular beams, one of them RPBE), the mean absolute error was 0.41 eV (46% of the mean size) in rev-vdW-DF2, 0.50 (55%) in r²SCAN+rVV10, 0.35 (39%) in optB88-vdW and 0.16 (18%) in RPBE. On average rev-vdW-DF2 put the 7 from the gas 0.56 eV (77%) too low, the 5 splittings on the surface 0.29 eV (31%) too low and the 3 recombinations 0.28 eV (22%) too high. In rev-vdW-DF2, 29 differences between them of over 0.2 eV (0.87 on average) were 58% off, and 86% had the right sign. So rev-vdW-DF2 missed our pass mark (0.2 eV and 25%, with differences under 50% off and 85% right in sign). RPBE met it. Trends between faces are barely tested. No measured case had a halogen, a precursor or a large ligand, or was on Mo or a silicide.", "In all 26 whole reactions that were checked against tabulated enthalpies (of metal halides, carbonyls and RuO₄), all four methods put the way from the gaseous precursor to the film too far uphill, by a mean 1.6 to 1.9 eV a molecule (47% to 57% of the mean size). Their spread doesn't show this error, and how it's shared among the steps is unknown.", "A random 162 steps were searched again on PET-MAD alone, about three times as hard and from another seed. In rev-vdW-DF2 its top was over 0.1 eV lower (about 14% of a typical barrier) in 24, and that much higher in 11. Only 10 of the lower ones were converged saddles that lead to the products, and those were at most 0.5 eV lower.", "As a test of the program alone, VASP made r²SCAN+rVV10 single points on the same structures for 1099 steps of smaller fragments without spin. Its barriers differed from our DFT code's by a mean 0.004 eV (0.6% of their mean size), and by at most 0.03."], "outcome": "The top is a saddle that was converged on DFT's forces, with a negative curvature along its mode. DFT relaxations from its two sides gave the structures before and after it. Those could stop at 0.05 eV/Å, so either may be a shelf and no true minimum.", "top_above_the_reactants_eV": {"rev-vdW-DF2": 1.51, "r²SCAN+rVV10": 1.65, "optB88-vdW": 1.5, "RPBE": 1.47, "range": "0.18 eV, 12% of their mean size (0.15 eV without RPBE)"}, "top_above_the_free_molecule_eV": {"rev-vdW-DF2": -1.93, "r²SCAN+rVV10": -2.28, "optB88-vdW": -2.09, "RPBE": -0.16, "range": "2.12 eV, 131% of their mean size (0.35 eV without RPBE)", "signs": "agree"}, "reaction_energy_eV": {"rev-vdW-DF2": 1.02, "r²SCAN+rVV10": 0.95, "optB88-vdW": 0.96, "RPBE": 0.71, "range": "0.31 eV, 34% of their mean size (0.07 eV without RPBE)", "signs": "agree"}, "rates": {"about": "By transition-state theory, at kT/h over the highest in free energy of the top and the two sides, with no tunnelling, diffusion or count of equivalent paths. Where two fragments meet, a constant is per site, and is to be multiplied by both coverages. The adsorbate's atoms vibrate harmonically on a rigid slab, with imaginary modes and those under 50 cm⁻¹ raised to that, which understates the entropy of what is loosely bound.", "°C": [200, 300, 400], "forward": {"rev-vdW-DF2_zero_point_change_to_the_top_eV": -0.04, "rev-vdW-DF2_prefactor_over_the_top_at_300_°C_per_s": "2.7e+13", "log10_rate_constant_per_s": {"rev-vdW-DF2": [-2.3, 0.5, 2.4], "r²SCAN+rVV10": [-3.8, -0.7, 1.4], "optB88-vdW": [-2.2, 0.6, 2.5], "RPBE": [-1.8, 0.9, 2.8], "range": [2.0, 1.6, 1.4], "range_without_RPBE": [1.6, 1.3, 1.1]}}, "backward": {"rev-vdW-DF2_zero_point_change_to_the_top_eV": -0.01, "rev-vdW-DF2_prefactor_over_the_top_at_300_°C_per_s": "7.0e+11", "log10_rate_constant_per_s": {"rev-vdW-DF2": [6.6, 7.6, 8.2], "r²SCAN+rVV10": [4.5, 5.8, 6.7], "optB88-vdW": [6.2, 7.2, 7.9], "RPBE": [3.8, 5.2, 6.2], "range": [2.8, 2.4, 2.0], "range_without_RPBE": [2.1, 1.8, 1.5]}}, "from_the_gas": {"about": "Of an ideal gas that is trapped at every collision, and then either leaves or takes this step, on 15 sites a nm².", "collisions_per_site_and_s_at_10_Pa": [6200.0, 5600.0, 5200.0], "log10_chance_per_collision": {"rev-vdW-DF2": [0.0, 0.0, 0.0], "r²SCAN+rVV10": [0.0, 0.0, 0.0], "optB88-vdW": [0.0, 0.0, 0.0], "RPBE": [-4.4, -4.5, -4.6], "range": [4.4, 4.5, 4.6], "range_without_RPBE": [0.0, 0.0, 0.0]}}}, "in_rev-vdW-DF2": {"apart": {"Ti(CH3)Cl3*": "Ti to 1 N and 4 Ti; C to 1 Ti; Cl to 1 Ti (×3)", "TiCl3*": "Ti to 1 N and 4 Ti; Cl to 1 Ti (×3)", "CH3*": "C to 1 Ti"}, "along_the_path": {"before": {"eV_against_the_top_on_the_structures_mesh": -1.53, "parting_Ti1–C2_Å": 2.23, "bonded": "Ti to 1 N and 4 Ti; C to 1 Ti; Cl to 1 Ti (×3)"}, "top": {"eV_against_the_top_on_the_structures_mesh": 0.0, "parting_Ti1–C2_Å": 3.72, "bonded": "Ti to 1 N and 4 Ti; C to 2 Ti; Cl to 1 Ti (×3)"}, "after": {"eV_against_the_top_on_the_structures_mesh": -0.45, "parting_Ti1–C2_Å": 4.92, "bonded": "Ti to 1 N and 4 Ti; C to 1 Ti; Cl to 1 Ti (×3)"}}, "at_the_top": {"bonds_to_the_slab_Å": {"Ti1–N(s)": [1.94], "Ti1–Ti(s)": [2.81, 2.99, 3.03, 3.23], "C2–Ti(s)": [2.45, 2.5], "Cl6–Ti(s)": [2.59], "Cl7–Ti(s)": [2.55], "Cl8–Ti(s)": [2.63]}, "own_bonds_Å": {"C2–H3": 1.11, "C2–H4": 1.11, "C2–H5": 1.1, "Ti1–Cl6": 2.33, "Ti1–Cl7": 2.32, "Ti1–Cl8": 2.32}, "bader_charge_e": -0.87, "bader_charges_e": {"Ti1": 1.6, "C2": -0.44, "H3": -0.02, "H4": -0.03, "H5": 0.0, "Cl6": -0.66, "Cl7": -0.64, "Cl8": -0.67}, "work_function_eV": {"clean": 3.17, "with_it": 4.09}, "d_band_centre_of_the_bonded_atoms_when_clean_eV": 0.79, "largest_move_of_a_slab_atom_Å": 0.22, "wavenumbers_cm-1": "253i 70 80 83 107 125 139 148 157 172 217 249 302 332 342 380 400 608 1081 1364 1387 2843 2904 3041", "structure_Å": "Ti1 0.00 0.00 2.01; C2 -3.71 0.28 2.03; H3 -3.37 -0.70 2.41; H4 -4.80 0.25 2.23; H5 -3.26 1.09 2.63; Cl6 -0.76 2.14 2.54; Cl7 2.23 0.39 2.51; Cl8 -0.10 -2.25 2.59; Ti(s) -0.67 2.06 -0.05; Ti(s) 1.92 0.34 -0.02; Ti(s) -2.48 -0.48 -0.01; Ti(s) 0.15 -2.23 -0.03; N(s) -0.26 -0.08 0.09; Ti(s) -4.76 1.11 -0.02"}}, "run_times": ["a search for a fragment's poses with the learned potential PET-MAD (104 atoms): 824 s on 16 vCPUs (Intel Xeon).", "a search for a step's saddles with the learned potential PET-MAD (104 atoms): 1,579 s on 16 vCPUs (Intel Xeon).", "rev-vdW-DF2 search for a saddle and its ends in our DFT code, with the learned potential PET-MAD choosing the steps (104 atoms): 946 s on 16 vCPUs (AMD EPYC).", "rev-vdW-DF2 relaxation of a slab in our DFT code (96 atoms): 72 s on 16 vCPUs (Intel Xeon).", "rev-vdW-DF2 single point on a slab in our DFT code, with a search for lower electronic states, 2 runs (96 atoms): 50 to 317 s each on 16 vCPUs (AMD EPYC, Intel Xeon).", "r²SCAN+rVV10 single point on a slab in our DFT code, with a search for lower electronic states, 2 runs (96 to 104 atoms): 131 to 147 s each on 16 vCPUs (AMD EPYC).", "optB88-vdW single point on a slab in our DFT code, with a search for lower electronic states, 2 runs (96 to 104 atoms): 81 to 105 s each on 16 vCPUs (Intel Xeon).", "RPBE single point on a slab in our DFT code, with a search for lower electronic states, 2 runs (96 to 104 atoms): 47 to 50 s each on 16 vCPUs (Intel Xeon).", "searches for saddles and their ends with a learned potential, and not DFT (104 atoms): 34 s on one shared H100.", "rev-vdW-DF2 single point on a slab in our DFT code, with a search for lower electronic states (104 atoms): 235 s on 32 vCPUs (AMD EPYC).", "rev-vdW-DF2 force constants of an adsorbate by finite differences in our DFT code, 2 runs (104 atoms): 605 to 2,060 s each on 16 vCPUs (AMD EPYC, Intel Xeon)."]}